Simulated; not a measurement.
{"formula": "CuH", "space_group": "P6_3mc", "property": "electric field gradients and quadrupole couplings", "method": {"name": "r²SCAN", "program": "dft", "known_error": "In our tests on 74 crystals, 83 quadrupole couplings of various elements lay typically 10% from the measured ones, and within 25% four times in five, though small ones can be far off."}, "notes": ["The gradients are for atoms at rest. Vzz is the tensor's principal value of largest size. A coupling is the size of eQVzz/h, for the isotope's tabulated quadrupole moment Q (Stone, IAEA, INDC(NDS)-0833, 2021).", "Our tests had no ²H."], "caution": "The crystal's structure or ground state is in some doubt; see the notes after the results.", "values": {"sites": {"Cu": {"Vzz_1e21_V_per_m2": 0.48, "asymmetry": 0.0, "Vzz_axis": "along c (towards a neighbouring H)", "isotope": "63Cu", "quadrupole_coupling_size_MHz": 2.55, "highest_NQR_line_MHz": 1.28}, "H": {"Vzz_1e21_V_per_m2": -0.041, "asymmetry": 0.0, "isotope": "2H", "quadrupole_coupling_size_MHz": 0.0028, "highest_NQR_line_MHz": 0.0021}}}, "structure": {"cell": {"a": 2.83, "c": 4.539}, "sites": [["Cu", "2b", "1/3", "2/3", 0], ["H", "2b", "1/3", "2/3", 0.3802]], "relaxed_in": "r²SCAN", "starting_structure": "a measured one from the Crystallography Open Database"}, "ground_state": {"method": "r²SCAN", "program": "dft", "energy_above_hull_meV_per_atom": 116, "magnetic_order": "none"}, "notes_on_the_results": {"notes": ["By Löwdin's projections, Cu's d orbitals hold 9.81 electrons, and dxy + dx²−y² − (dxz + dyz)/2 − dz² is +0.01, with z along the axis of Vzz. These counts move charge from anions to cations, so they compare only between sites with like neighbours, and to about 0.03 electron. A positive imbalance makes Vzz more positive, but uneven p orbitals, which aren't counted, often outweigh it.", "The remaining notes are on the crystal's structure and ground state.", "Its volume ends 6% smaller than in the measured structure from which it began, which is beyond the usual error.", "Learned potentials relaxed some other structures of this formula and put them higher, and DFT didn't calculate them, so one may still be lower.", "At its size, the gap in r²SCAN is typically 20 to 40% too narrow, by our tests, and can be under half the real one."]}, "run_times": {"this_property": ["r²SCAN single point with electric field gradients (4 atoms, 1,352 k-points): 4 s on 4 vCPUs (AMD EPYC).", "r²SCAN single point (4 atoms, 1,352 k-points): 5 s on 4 vCPUs (AMD EPYC).", "Together these used 36 vCPU-seconds."]}}